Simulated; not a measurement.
{"conductor": "TaAs (TaAs type)", "space_group": "I4_1md (109)", "shape": "a free-standing wire along [100]", "atoms_in_the_bare_cut's_repeat": "Ta3As3", "nominal_diameter_nm_at_r²SCAN's_lattice": 0.62, "series": ["The wires of TaAs (TaAs type) along [100]"], "about": "The ballistic conductance counts the channels that are open along the current, with the atoms at rest. It's the most that this perfect periodic structure could pass, with ideal contacts, and isn't a resistivity: a real line conducts far less once it's longer than a mean free path, and roughness can scatter its surface's states most.", "method": "Plane-wave PAW DFT in VASP, in r²SCAN, PBEsol, RPBE and PBEsol+SOC, at 450 eV, with the datasets As and Ta_pv, about 11 Å of vacuum and no dipole correction. The structure is r²SCAN's, and in PBEsol and RPBE it's scaled evenly to that method's own bulk volume, without being relaxed again. PBEsol+SOC adds spin–orbit coupling to PBEsol's converged potential, without further self-consistency. The self-consistent run, which gives the work function, has a Gaussian smearing of 0.06 eV, and k-points that span 60 Å or more. In its fixed potential we took the bands and their slopes at 111 k-points in r²SCAN, on a mesh that is 9 times as fine near the Fermi level. Our own script then continued each level linearly across its cell of that mesh, found the chemical potential at 300 K, and averaged the number of open channels over the electrons' energies. The bulk's values are calculated likewise, along the same direction, with our tests' finer mesh and shorter step, which may still leave them a few per cent too high. The nominal diameter and cross-section are those of a cylinder that holds the conductor's atoms at the bulk's mean volume for an atom. The excess energy is at 0 K, over as much of the bulk crystal as its atoms make. 1 fΩ m² is 10⁻¹⁵ Ω m², and one quantum is 77.5 µS.", "structure_found_by": "Of the round cuts of about this diameter through the crystal, we took the one that breaks the fewest bonds for its girth and keeps near the formula, by a count of bonds and not by DFT. It keeps r²SCAN's bulk lattice along its axis, in the shortest repeat. PBEsol relaxed all its atoms, both as cut and from a shaken start with no symmetry. The shaken one ended no lower, to within 4 meV, so r²SCAN then relaxed the other. Longer repeats and other packings weren't searched, so it needn't be the lowest form, and a real wire might reconstruct or break up. r²SCAN's relaxation has 0.1 eV of smearing, and k-points that span 40 Å or more. With those it also tried a start with parallel moments and one with mixed signs. No moment of 0.1 μB stayed that lowers the cell by 3 meV, so the final runs start with no spin. r²SCAN was also searched again with its final run's settings, from parallel and mixed moments, and the lowest settled state is taken if it's over 3 meV lower, in that method alone and with no further relaxation.", "tests": "Our sums gave free electrons' exact conductance within 1% in one, two and three dimensions, but they can miscount at a node or a small gap, usually upwards, unless the mesh there is very fine. Several metals' bulk conductances are within about 1% of those that a second code, our DFT code, gave by another method, and CoSi's and CuAl2's within 3%. A finer mesh moved most tested bulks' by at most about 1%. In six wires, of Cu, Ru, Mo, NiAl, CoSi and NbAs, a cutoff of 600 eV, 5 Å more vacuum or denser k-points in the self-consistent run moved r²SCAN's conductance by at most 1.3%, its excess energy by 0.2% and its work function by 0.09 eV (2%). Two other settings matter more. ", "lab_check": "The conductance hasn't been checked against measurements. The work functions missed our check, on 24 clean faces of ten elements, in films of 1.5 nm or more, against Derry, Kern and Worth's recommended values (as arXiv:1902.07811 quotes them). On average r²SCAN's were 0.28 eV (5.9%) off, PBEsol's 0.20 eV (4.2%) and RPBE's 0.41 eV (8.7%), mostly too low, where our mark was 5%. Their changes between faces were 38 to 43% off, against a mark of 35%, though about 89% had the right sign.", "results": {"r²SCAN": {"ballistic_conductance_along": {"[100]": {"in_quanta_of_2e2_over_h": 5.0, "per_area_of_the_cross_section_per_fOhm_m2": 1.28, "the_bulk's_per_fOhm_m2": 0.0381, "over_the_bulk's": 33.6, "quanta_with_the_chemical_potential_shifted_by_eV": {"-0.2": 4.98, "-0.1": 4.97, "+0.1": 4.98, "+0.2": 4.67}, "conductivity_over_the_bulk's_if_all_states_had_one_lifetime": 34.1}}, "density_of_states_at_the_chemical_potential_per_eV_and_atom_of_the_conductor": 0.71, "the_bulk's_density_of_states": 0.0314, "work_function_eV": 4.21, "excess_energy_eV_per_atom": 0.949, "excess_energy_per_nominal_surface_J_m2": 1.36}, "PBEsol": {"lengths_scaled_by": 0.994, "ballistic_conductance_along": {"[100]": {"in_quanta_of_2e2_over_h": 5.0, "per_area_of_the_cross_section_per_fOhm_m2": 1.29, "the_bulk's_per_fOhm_m2": 0.0376, "over_the_bulk's": 34.4, "quanta_with_the_chemical_potential_shifted_by_eV": {"-0.2": 4.99, "-0.1": 4.99, "+0.1": 4.98, "+0.2": 4.59}, "conductivity_over_the_bulk's_if_all_states_had_one_lifetime": 35.8}}, "density_of_states_at_the_chemical_potential_per_eV_and_atom_of_the_conductor": 0.726, "the_bulk's_density_of_states": 0.0321, "work_function_eV": 4.26, "excess_energy_eV_per_atom": 1.04, "excess_energy_per_nominal_surface_J_m2": 1.51}, "RPBE": {"lengths_scaled_by": 1.0099, "ballistic_conductance_along": {"[100]": {"in_quanta_of_2e2_over_h": 5.0, "per_area_of_the_cross_section_per_fOhm_m2": 1.25, "the_bulk's_per_fOhm_m2": 0.0378, "over_the_bulk's": 33.2, "quanta_with_the_chemical_potential_shifted_by_eV": {"-0.2": 4.99, "-0.1": 4.99, "+0.1": 4.97, "+0.2": 4.42}, "conductivity_over_the_bulk's_if_all_states_had_one_lifetime": 34.1}}, "density_of_states_at_the_chemical_potential_per_eV_and_atom_of_the_conductor": 0.783, "the_bulk's_density_of_states": 0.0355, "work_function_eV": 4.06, "excess_energy_eV_per_atom": 0.748, "excess_energy_per_nominal_surface_J_m2": 1.05}, "PBEsol+SOC": {"lengths_scaled_by": 0.994, "ballistic_conductance_along": {"[100]": {"in_quanta_of_2e2_over_h": 4.72, "per_area_of_the_cross_section_per_fOhm_m2": 1.22, "the_bulk's_per_fOhm_m2": 0.0291, "over_the_bulk's": 42.0, "quanta_with_the_chemical_potential_shifted_by_eV": {"-0.2": 4.95, "-0.1": 4.26, "+0.1": 4.84, "+0.2": 4.01}, "conductivity_over_the_bulk's_if_all_states_had_one_lifetime": 57.1}}, "density_of_states_at_the_chemical_potential_per_eV_and_atom_of_the_conductor": 0.758, "the_bulk's_density_of_states": 0.038}}, "agreement_on_the_conductance_per_area": {"[100]": {"range_across_methods_as_percent_of_their_mean": 6, "it_is": "above the bulk's in every method"}}, "inside_the_wire": {"about": "In r²SCAN. The shares of the conductance along [100] weigh each state by its projections on the atoms' spheres, which favour d orbitals.", "a_bond_joins_atoms_of_the_ideal_cut_within_A": 3.13, "percent_of_the_bulk's_bonds_lost": 33, "mean_change_in_a_bond's_length_percent": 0.9, "widest_distance_across_between_nuclei_A": 3.9, "percent_of_atoms_that_lost_a_bond": 100, "percent_of_the_conductance_on_those": 100}, "structure_in_r²SCAN": {"repeat_A": [[3.4446, 0.0, 0.0]], "currents'_directions": {"[100]": [1.0, 0.0, 0.0]}, "atoms_A": [["Ta", 0.0, 3.75, 4.997], ["As", 1.722, 1.781, 5.359], ["Ta", 0.0, 2.452, 7.244], ["As", 1.722, 5.719, 5.359], ["As", 1.722, 3.75, 8.77], ["Ta", 0.0, 5.048, 7.243]]}, "run_times": ["r²SCAN relaxation of a bulk crystal, in VASP, 2 runs (4 atoms): 40 to 210 s each on 16 vCPUs (AMD EPYC, Intel Xeon).", "r²SCAN bands of a bulk crystal, in VASP (4 atoms): 4,502 s on 32 vCPUs (Intel Xeon).", "PBEsol relaxation of a bulk crystal, in VASP, 2 runs (4 atoms): 20 to 116 s each on 16 vCPUs (AMD EPYC).", "PBEsol bands of a bulk crystal, in VASP (4 atoms): 2,964 s on 32 vCPUs (AMD EPYC).", "RPBE relaxation of a bulk crystal, in VASP, 2 runs (4 atoms): 23 to 119 s each on 16 vCPUs (AMD EPYC).", "RPBE bands of a bulk crystal, in VASP (4 atoms): 3,345 s on 32 vCPUs (AMD EPYC).", "PBEsol bands with spin–orbit coupling of a bulk crystal, in VASP (4 atoms): 20,873 s on 32 vCPUs (Intel Xeon).", "PBEsol relaxation of a wire, in VASP, 2 runs (6 atoms): 75 to 80 s each on 16 vCPUs (AMD EPYC).", "r²SCAN relaxation of a wire, in VASP (6 atoms): 117 s on 16 vCPUs (AMD EPYC).", "r²SCAN single point of a wire, in VASP, 4 runs (6 atoms): 64 to 178 s each on 16 vCPUs (AMD EPYC, Intel Xeon).", "r²SCAN bands of a wire, in VASP (6 atoms): 486 s on 16 vCPUs (AMD EPYC).", "r²SCAN single point of a bulk crystal, in VASP (4 atoms): 220 s on 16 vCPUs (AMD EPYC).", "PBEsol bands of a wire, in VASP (6 atoms): 188 s on 16 vCPUs (Intel Xeon).", "PBEsol single point of a bulk crystal, in VASP (4 atoms): 96 s on 16 vCPUs (Intel Xeon).", "RPBE bands of a wire, in VASP (6 atoms): 224 s on 16 vCPUs (AMD EPYC).", "RPBE single point of a bulk crystal, in VASP (4 atoms): 68 s on 16 vCPUs (AMD EPYC).", "PBEsol bands with spin–orbit coupling of a wire, in VASP (6 atoms): 542 s on 16 vCPUs (Intel Xeon)."]}